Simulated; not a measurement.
{"formula": "Pd2Au", "space_group": "Immm", "property": "electric field gradients and quadrupole couplings", "method": {"name": "r²SCAN", "program": "our DFT code", "known_error": "These runs use our DFT code's usual PAW data, as the ground state did."}, "notes": ["The gradients are for atoms at rest. Vzz is the tensor's principal value of largest size. A coupling is the size of eQVzz/h, for the isotope's tabulated quadrupole moment Q (Stone, IAEA, INDC(NDS)-0833, 2021).", "Spin–orbit coupling is left out, which can move the gradients at and beside Au. In our tests it moved some heavy elements' by next to nothing, and Bi's in Bi₂Se₃ by over half.", "The gradients are those of the magnetic state, whose order, uneven filling of the orbitals or slight distortion can give a site a gradient or an asymmetry that the structure's symmetry forbids. Where it makes a site's atoms differ, the largest is given. An NQR line leaves out the hyperfine field of that order, which would split it."], "caution": "Some of these results are doubtful; see the notes after them.", "values": {"sites": {"Pd": {"Vzz_1e21_V_per_m2": 1.39, "asymmetry": 0.6, "isotope": "105Pd", "quadrupole_coupling_size_MHz": 22.2, "highest_NQR_line_MHz": 6.27}, "Au": {"Vzz_1e21_V_per_m2": -1.13, "asymmetry": 0.79, "Vzz_axis": "along a (towards a neighbouring Au)", "isotope": "197Au", "quadrupole_coupling_size_MHz": 15.0, "highest_NQR_line_MHz": 8.21}}}, "structure": {"cell": {"a": 2.822, "b": 3.961, "c": 8.465}, "sites": [["Pd", "4i", 0, 0, 0.3321], ["Au", "2a", 0, 0, 0]], "relaxed_in": "r²SCAN", "starting_structure": "a calculated one from the Alexandria database"}, "ground_state": {"method": "r²SCAN", "program": "our DFT code", "energy_above_hull_meV_per_atom": 13, "magnetic_order": "ferromagnetic", "kind_of_order_is_decided_in_this_method": false}, "notes_on_the_results": {"notes": ["By Löwdin's projections in our DFT code, Au's d orbitals hold 9.71 electrons, and dxy + dx²−y² − (dxz + dyz)/2 − dz² is 0.00, with z along the axis of Vzz. These counts move charge from anions to cations, so they compare only between sites with like neighbours, and to about 0.03 electron. A positive imbalance makes Vzz more positive, but uneven p orbitals, which aren't counted, often outweigh it.", "The gradient at Pd is what is left of large parts that cancel. In our repeats of gradients over 0.3 × 10²¹ V/m² that passed our other checks, our DFT code's and VASP's sizes differed by over a quarter at 3 of 36 sites of Pd.", "The gradient at Au is less sure than the known error says. Those of linear gold(I) were 11 to 38% too small, and those of square-planar gold(III) up to 1.9 mm/s off, most of all where the measured one is near zero.", "At Pd, a coarser mesh of k-points may change the gradient by up to a quarter, or by 0.04 × 10²¹ V/m² where it is small.", "The remaining notes are on the crystal's structure and ground state.", "The magnetic order is undecided, since the lowest states are too close to rank with confidence. DFT often gives a metal weak moments that the real one lacks, so this one's may not be real.", "Spin–orbit coupling takes the ground state's largest spin moment from 0.21 to 0.11 μB."]}, "run_times": {"this_property": ["Our DFT code, r²SCAN single point with electric field gradients (3 atoms, 21,952 k-points, spin-polarised): 55 s on 16 vCPUs (Intel Xeon).", "Our DFT code, r²SCAN single point with electric field gradients on a coarser k-mesh as a check (3 atoms, 8,232 k-points, spin-polarised): 63 s on 16 vCPUs (Intel Xeon).", "Our DFT code, r²SCAN single point (3 atoms, 4,608 k-points, spin-polarised): 26 s on 16 vCPUs (AMD EPYC).", "Together these used 38 vCPU-minutes."]}}